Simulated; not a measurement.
{"formula": "Ca2Rh5ZnAs2", "space_group": "P4/mbm", "property": "orbital make-up of the electronic states", "method": {"name": "r²SCAN, with Löwdin's projections of the states", "program": "our DFT code", "known_error": "In our tests on 61 crystals, our DFT code and VASP agreed within 0.05 eV on a centre and 1 point on a share nine times in ten, but another choice of orbitals often changes a share by 10 to 60% of itself, and typically moves a centre by 0.1 eV, or by 0.3 for an early metal's d and 0.7 for a metal's p."}, "notes": ["Our DFT code projects the states on free atoms' orbitals, made orthogonal by Löwdin's method, and our own script averages over energy, so counts and shares are approximate.", "A shell's centre is the mean energy of the middle 80% of its filled states, over all its element's atoms, and its marks are the means around their 10% and 90% points. Its count includes its share of the bonds, so a formally empty shell has one too.", "In our tests against measurement (in arXiv:1505.05245 and arXiv:2007.11150), r²SCAN put the d states of Zn and Cd 1.6 to 3.2 eV too high.", "Energies are from the Fermi level, and states are counted down to −12 eV, or −17 for Zn 3d, As 4s and As 4p. A shell may have gaps between its marks, so its centre is a mean and needn't be a level. Weight in a distant band can pull a mark far out, and the centre too.", "Densities of states are of both spins, and are converged to about 5%, except beside narrow peaks and in dips. Those at the Fermi level are averaged over about 0.1 eV, so beside a steep edge they take in its tail.", "The rest of the states lies in shells that aren't named, such as most elements' outer s, or in no orbital, as between the atoms. Most metals' empty p shells aren't projected on, so their neighbours' counts and shares take in part of that weight.", "The empty d shell of Ca is projected on for the shares, and not for the counts.", "The d shell of Ca is wide enough to take in part of the neighbours' states, so its weight at the Fermi level can be too high."], "values": {"filled_shells": {"Rh 4d": {"electrons_per_atom": 8.5, "centre_eV": -2.52, "lower_mark_eV": -4.8, "upper_mark_eV": -1.1}, "Zn 3d": {"electrons_per_atom": 10.0, "centre_eV": -7.03, "lower_mark_eV": -7.1, "upper_mark_eV": -6.8}, "As 4s": {"electrons_per_atom": 1.6, "centre_eV": -12.76, "lower_mark_eV": -13.4, "upper_mark_eV": -8.4}, "As 4p": {"electrons_per_atom": 3.6, "centre_eV": -5.14, "lower_mark_eV": -6.7, "upper_mark_eV": -1.9}}, "states_at_the_fermi_level_per_eV_per_atom": 0.26, "mean_states_per_eV_per_atom_in_ranges_from_the_fermi_level": {"−1.5 to 0 eV": 0.65, "−0.3 to 0 eV": 0.29, "0 to 0.3 eV": 0.29, "0 to 1.5 eV": 0.5}, "shares_at_the_fermi_level_percent": {"Rh 4d": 61, "As 4p": 10, "Ca 3d": 7, "As 4s": 3, "the rest": 19}, "states_at_the_fermi_level_per_eV_per_atom_of_its_element": {"Ca 3d": 0.086, "Rh 4d": 0.32, "Zn 3d": 0.007, "As 4s": 0.042, "As 4p": 0.14}}, "structure": {"cell": {"a": 9.752, "c": 3.457}, "sites": [["Ca", "4g", 0.1717, 0.6717, 0], ["Rh", "2c", 0, 0.5, 0.5], ["Rh", "8j", 0.0673, 0.2056, 0.5], ["Zn", "2a", 0, 0, 0], ["As", "4g", 0.3712, 0.8712, 0]], "relaxed_in": "r²SCAN", "starting_structure": "a calculated one from the Alexandria database"}, "ground_state": {"method": "r²SCAN", "program": "our DFT code", "energy_above_hull_meV_per_atom": 71, "magnetic_order": "none"}, "notes_on_the_results": {"notes": ["Within 1.5 eV of the Fermi level the density of states, per eV and atom and averaged over about 0.1 eV, is highest (1.24) at −1.10 eV. Within 1.5 eV of the Fermi level it is lowest (0.25) at +0.05 eV."]}, "run_times": {"this_property": ["Our DFT code, r²SCAN single point with density of states, 2 runs (20 atoms, 160 k-points, 931-point k-mesh for the density of states): 33 to 93 s each on 16 vCPUs.", "Of these, the runs added for the analysis of the shells (methods run: r²SCAN) used 8.8 vCPU-minutes.", "Of these, the runs added for the analysis of the Fermi level (methods run: r²SCAN) used 25 vCPU-minutes.", "A calculation may also rest on runs that weren't added for it."]}}